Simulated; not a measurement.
{"formula": "Rb2U3MoO12", "space_group": "C2/m", "property": "relaxed structure and formation energy", "method": {"name": "r²SCAN+U (U = 1 eV on uranium and 2.7 eV on Mo)", "program": "dft", "known_error": "On oxides and halides of Ce and uranium in our tests, it missed measured formation enthalpies by 0.04 eV per atom on average."}, "notes": ["A learned potential took the relaxation's first steps, and DFT finished it. No distortion of lower symmetry was looked for, except any that an order of spins or orbitals brings, so the crystal may be unstable against one.", "The values with spin–orbit coupling rest on a further run, with no atom moved and the spins started along c. All the others leave it out.", "The hull is built from a list of measured and predicted phases of these elements, in the same method. Most of those were relaxed by a learned potential and then loosely by DFT, which in a few left the potential's cell as it was.", "The energies of the metals with a U, and of O₂, F₂ and Cl₂, each have a shift that is fitted to measured formation enthalpies.", "A label such as U1 counts that element's sites, in the structure's order.", "The formation energy is relative to bcc Rb, uranium's fitted energy, Mo's fitted energy and O₂'s fitted energy.", "Our list of phases has no other structure of this formula, so none was compared.", "Uranium has no stable isotope, so this crystal is radioactive.", "The formation energy isn't corrected for spin–orbit coupling.", "The gap in r²SCAN+U may be too narrow, but a U on Mo or W can also open a gap in a crystal that is really a metal.", "r²SCAN+U can choose the wrong magnetic order, or give one to a crystal that really has none.", "With a U, an order of the d orbitals can distort a crystal far more than it really does."], "caution": "Some of these results are doubtful; see the notes after them.", "structure": {"cell": {"a": 12.959, "b": 7.88, "c": 7.577, "beta": 122.33}, "sites": [["Rb", "4i", 0.3709, 0, 0.1394], ["U", "2a", 0, 0, 0], ["U", "4f", 0.25, 0.25, 0.5], ["Mo", "2c", 0, 0, 0.5], ["O", "4i", 0.0615, 0, 0.8151], ["O", "4i", 0.3213, 0, 0.5555], ["O", "8j", 0.1219, 0.1807, 0.5634], ["O", "8j", 0.1305, 0.1947, 0.1844]], "relaxed_in": "r²SCAN+U (U = 1 eV on uranium and 2.7 eV on Mo)", "before_relaxation": {"source": "a calculated one from the Alexandria database", "space_group": "R-3m", "cell": {"a": 7.928, "c": 18.568}, "sites": [["Rb", "6c", 0, 0, 0.3723], ["U", "9d", 0.5, 0, 0.5], ["Mo", "3a", 0, 0, 0], ["O", "18h", 0.1224, 0.8776, 0.937], ["O", "18h", 0.1275, 0.8725, 0.1925]]}}, "values": {"formation_energy_eV_per_atom": -2.837, "energy_above_hull_meV_per_atom": 92, "band_gap_eV": 1.0, "gap_is_direct": false, "least_direct_gap_eV": 1.07, "density_g_per_cm3": 5.96, "volume_Å3_per_atom": 18.16, "magnetic_order": "ferromagnetic", "kind_of_order_is_decided_in_this_method": true, "net_moment_μB_per_formula_unit": 2.0, "band_gap_with_spin_orbit_eV": 0.8, "dimensions_of_bonding": 3, "is_polar": false, "nearest_neighbours_Å": {"U–O": 1.95, "Mo–O": 1.98, "Rb–O": 3.34}, "neighbours": {"Rb": "9 O at 3.34 to 3.65 Å [9 more O at 4.00 to 4.12 Å]", "U1 and U2": "6 O at 1.95 to 2.15 Å [UO₆ octahedron, uneven bonds]", "Mo": "6 O (4 at 1.98 and 2 at 2.07 Å) [MoO₆ octahedron]", "O1 and O3": "1 U at 1.95 to 2.03 Å, 1 Mo at 1.98 to 2.07 Å and 1 Rb at 3.34 to 3.40 Å", "O2 and O4": "2 U at 2.08 to 2.15 Å (137° apart) and 2 Rb at 3.38 to 3.65 Å"}, "shortest_distances_of_other_pairs_Å": {"U–Mo": 3.79, "U–U": 3.94}, "lowest_mixture_of_other_formulas": [{"formula": "Rb6U2Mo4O21", "space_group": "P-1", "share_of_atoms": 0.458, "formation_energy_eV_per_atom": -2.437, "structure_is_from": "the Materials Project"}, {"formula": "U2O5", "space_group": "C2/c", "share_of_atoms": 0.389, "formation_energy_eV_per_atom": -3.477, "structure_is_by_analogy": true}, {"formula": "Rb2U2O7", "space_group": "Imma", "share_of_atoms": 0.153, "formation_energy_eV_per_atom": -3.013, "structure_is_by_analogy": true}], "energy_above_that_mixture_meV_per_atom": 92}, "notes_on_the_results": {"notes": ["The crystal's structure is within 0.1 Å of space group R-3m.", "The crystal's relaxation began in space group R-3m with 18 atoms in the primitive cell, and didn't keep that symmetry.", "Through its 6 O, each U shares corners with 4 U (U–O–U 137°) and 2 Mo. Through its 6 O, Mo shares corners with 6 U. That count leaves out Rb.", "The Rb₂U₂O₇ in the mixture lies 8 meV per atom below a measured form, which is in space group P2_1/c (COD 1529012).", "Occupations of the f and d shells' natural orbitals, out of 1 for each spin, with U = 2.7 eV on Mo and 1 eV on uranium: U2, majority 0.35, 0.28, 0.25, 0.17, 0.13 × 2, 0.00 and minority 0.30, 0.27, 0.25, 0.14, 0.13, 0.12, 0.00; U1, majority 0.41, 0.26, 0.24, 0.17, 0.14, 0.11, 0.00 and minority 0.37, 0.23, 0.22, 0.14, 0.13, 0.10, 0.00; Mo, majority 0.94, 0.93, 0.38, 0.33, 0.27 and minority 0.34, 0.31, 0.21, 0.15 × 2.", "The electrons with a U may settle in several states, and this is the lowest that a search found in this cell. The orbitals with a U have less symmetry than the starting structure, and the atoms were free to follow.", "The band gap is indirect, from Γ to the zone-boundary point k = (1, 0, −0.5). Both edges of the gap belong to the majority spin. The least direct gap within one spin lies at Γ. Here k is in the reciprocal axes of the conventional cell."]}, "run_times": {"relaxation_and_ground_state": ["The learned potential PET-OMat, first guess at the structure, which DFT may not use (18 atoms): 10 s on 4 vCPUs (AMD EPYC).", "r²SCAN+U single point, 11 runs (18 atoms): from 44 s (16 k-points, spin-polarised, light settings) to 73 s (3×3×3 k-mesh, spin-polarised) on 4 vCPUs (Intel Xeon), summing to 11 min.", "r²SCAN+U single point, 11 runs (spin-polarised): from 28 s (18 atoms, 4×4×4 k-mesh, light settings) to 4.8 min (72 atoms, 16 k-points, light settings) on 16 vCPUs, summing to 18 min.", "r²SCAN+U search for the lowest filling of the orbitals, 3 runs (18 atoms, 2×2×2 k-mesh, spin-polarised, light settings): 53 s to 6.8 min each on 4 vCPUs (Intel Xeon), summing to 11 min.", "r²SCAN+U relaxation, 5 runs (18 atoms, spin-polarised): from 2.1 min (128 k-points, 2 steps) to 6.3 min (4×4×4 k-mesh, 13 steps) on 16 vCPUs (Intel Xeon), summing to 18 min.", "r²SCAN+U relaxation (72 atoms, 32 k-points, spin-polarised, 3 steps): 21 min on 32 vCPUs (Intel Xeon).", "r²SCAN+U single point with band energies, 3 runs (18 atoms, spin-polarised): from 39 s (48 k-points, bands at 14 k-points) to 1.9 min (128 k-points, bands at 135 k-points) on 16 vCPUs (Intel Xeon), summing to 4.0 min.", "r²SCAN+U+SOC single point with band energies, 2 runs (18 atoms, 48 k-points): 4.6 min (bands at 14 k-points) and 14 min (with a search for the band edges over many further k-points) on 16 vCPUs (Intel Xeon).", "Together these used 28 vCPU-hours."]}}